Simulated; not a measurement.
{"formula": "Zr4C3", "space_group": "C2/m", "property": "Bader charges", "method": {"name": "r²SCAN, with Bader's analysis of the density", "program": "our DFT code", "known_error": "In our tests on over 100 crystals, our DFT code's and VASP's mean charges of an element differed by 0.01 e in the median, and by about 0.3 e at most, in perchlorates, where our DFT code's match a calculation with all the electrons."}, "notes": ["Sites are numbered by element in the order of the structure's list, and are given only where an element's atoms differ by 0.05 e or more.", "A Bader charge is not an oxidation state: in a salt it's usually smaller, and in an alloy it also counts how the atoms share the space.", "Our own script averages the atoms' charges, and gives any maximum of the density on a bond between two like atoms of a non-metal or metalloid to those atoms.", "Electrons between the atoms, as in an electride, count as an atom's unless the density has a maximum there."], "structure": {"cell": {"a": 12.284, "b": 3.345, "c": 5.713, "beta": 117.31}, "sites": [["Zr", "4i", 0.1315, 0, 0.4598], ["Zr", "4i", 0.3724, 0, 0.0298], ["C", "2a", 0, 0, 0], ["C", "4i", 0.2597, 0, 0.2652]], "relaxed_in": "r²SCAN", "starting_structure": "a calculated one from the Alexandria database"}, "values": {"mean_charges_e": {"Zr": 1.6, "C": -2.14}, "charges_of_unlike_sites_e": {"Zr1": 1.48, "Zr2": 1.72, "C1": -2.18, "C2": -2.11}, "mean_basin_volumes_Å3": {"Zr": 14.7, "C": 15.1}}, "ground_state": {"method": "r²SCAN", "program": "our DFT code", "energy_above_hull_meV_per_atom": 116, "magnetic_order": "none"}, "run_times": {"this_property": ["Our DFT code, r²SCAN single point with Bader charges (7 atoms, 800 k-points): 20 s on 4 vCPUs (AMD EPYC)."]}}